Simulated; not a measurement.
{"formula": "CrMo2S4", "space_group": "C2/c", "property": "relaxed structure and formation energy", "method": {"name": "r²SCAN", "program": "dft", "known_error": "On magnetic metals in our tests, it missed measured formation enthalpies by 0.08 eV per atom and volumes by 2% on average. Its competing phases and elements may have used any of our builds. Put on one zero, their energies agreed within 0.13 meV per atom in nine of ten, but about one magnetic run in fifty ended in another state."}, "notes": ["The hull is built from a list of measured and predicted phases of these elements, in the same method. Most of those were relaxed by a learned potential and then loosely by DFT, which in a few left the potential's cell as it was.", "In our tests the cohesive energies of 22 transition metals missed by 0.4 eV per atom on average, and a compound carries its elements' errors in proportion.", "A label such as Cr1 counts that element's sites, in the structure's order.", "The formation energy is relative to antiferromagnetic bcc Cr, bcc Mo and orthorhombic S₈.", "r²SCAN can give a metal moments that are too large, or that the real one lacks, and can choose the wrong order."], "caution": "Some of these results are doubtful; see the notes after them.", "structure": {"cell": {"a": 11.921, "b": 6.555, "c": 13.018, "beta": 113.76}, "sites": [["Cr", "4e", 0, 0.1235, 0.25], ["Cr", "4e", 0, 0.6318, 0.25], ["Mo", "8f", 0.1532, 0.1491, 0.5064], ["Mo", "8f", 0.1604, 0.3983, 0.0077], ["S", "8f", 0.0039, 0.1302, 0.606], ["S", "8f", 0.0111, 0.3824, 0.1133], ["S", "8f", 0.2167, 0.1279, 0.3545], ["S", "8f", 0.2338, 0.3777, 0.8655]], "relaxed_in": "r²SCAN", "before_relaxation": {"source": "a measured one from the Crystallography Open Database", "space_group": "Cc", "cell": {"a": 11.843, "b": 6.496, "c": 12.822, "beta": 113.95}, "sites": [["Cr", "4a", 0, 0.108, 0], ["Cr", "4a", 0.01, 0.391, 0.504], ["Mo", "4a", 0.166, 0.3516, 0.763], ["Mo", "4a", 0.1716, 0.0986, 0.2652], ["Mo", "4a", 0.3568, 0.379, 0.2492], ["Mo", "4a", 0.3598, 0.13, 0.75], ["S", "4a", 0.008, 0.37, 0.147], ["S", "4a", 0.022, 0.371, 0.867], ["S", "4a", 0.025, 0.119, 0.369], ["S", "4a", 0.233, 0.129, 0.113], ["S", "4a", 0.236, 0.371, 0.611], ["S", "4a", 0.28, 0.375, 0.395], ["S", "4a", 0.296, 0.12, 0.901], ["S", "4a", 0.499, 0.382, 0.143]]}}, "values": {"formation_energy_eV_per_atom": -0.883, "energy_above_hull_meV_per_atom": 15, "cohesive_energy_eV_per_atom": 4.68, "band_gap_eV": 0.0, "states_at_fermi_level_per_eV_per_atom": 0.13, "unenhanced_sommerfeld_coefficient_mJ_per_K2_per_mol_of_atoms": 0.3, "density_g_per_cm3": 5.31, "volume_Å3_per_atom": 16.62, "magnetic_order": "antiferromagnetic", "kind_of_order_is_decided_in_this_method": true, "net_moment_μB_per_formula_unit": 0.0, "dimensions_of_bonding": 3, "is_polar": false, "nearest_neighbours_Å": {"Mo–S": 2.35, "Cr–S": 2.39}, "neighbours": {"Cr1": "6 S (2 at 2.39, 2 at 2.50 and 2 at 2.52 Å) and 2 Mo at 3.10 Å [CrS₆ octahedron, angles 84 to 97°]", "Cr2": "6 S (2 at 2.45, 2 at 2.46 and 2 at 2.58 Å) and 2 Mo at 3.13 Å [CrS₆ octahedron, angles 81 to 101°]", "Mo1 and Mo2": "6 S at 2.35 to 2.65 Å, 3 Mo at 2.72 to 2.97 Å and 1 Cr at 3.10 to 3.13 Å [MoS₆ octahedron, uneven bonds, angles 76 to 110°]", "S1 and S2": "2 Cr at 2.45 to 2.52 Å and 3 Mo at 2.48 to 2.65 Å", "S3": "3 Mo (1 at 2.35, 1 at 2.36 and 1 at 2.39 Å) and 1 Cr at 2.39 Å", "S4": "3 Mo (1 at 2.35, 1 at 2.43 and 1 at 2.44 Å) and 1 Cr at 2.58 Å"}, "shortest_distances_of_other_pairs_Å": {"Cr–Cr": 3.22}, "lowest_mixture_of_other_formulas": [{"formula": "MoS2", "space_group": "P6_3/mmc", "share_of_atoms": 0.571, "formation_energy_eV_per_atom": -0.977, "structure_is_from": "the Materials Project"}, {"formula": "Cr3S4", "space_group": "C2/m", "share_of_atoms": 0.333, "formation_energy_eV_per_atom": -1.019, "structure_is_from": "the Materials Project"}, {"formula": "Mo", "share_of_atoms": 0.095}], "energy_above_that_mixture_meV_per_atom": 15}, "measured": ["Measured at an unlisted temperature, in space group Cc: a = 11.843 Å, b = 6.496 Å, c = 12.822 Å and β = 113.95° (Vaqueiro et al., Chemistry of Materials 14, 1201, 2002; COD 4002534). The relaxed volume is 3.3% larger. The relaxed crystal is more symmetric than the measured one: its cell's shape differs by strains of up to 0.6%, and its atoms are displaced by up to 0.20 Å.", "Measured on CrMo2S4 (Cc): volume 16.10 Å³/atom (diffraction)."], "notes_on_the_results": {"notes": ["DFT reaches this structure both by itself and after a learned potential has taken the relaxation's first steps. No distortion of lower symmetry was looked for, except any that an order of spins or orbitals brings, so the crystal may be unstable against one.", "The states at the Fermi level are averaged over about 0.1 eV. Its bands overlap so little that this average may be what gives it most of them, so they and the Sommerfeld coefficient are only rough.", "The crystal's relaxation began in space group Cc with 28 atoms in the primitive cell, and ended within 0.03 Å of the higher symmetry of space group C2/c.", "Through its 6 S, each Cr shares faces with 2 Mo, edges with 2 Cr, and corners with 12 Mo. Through its 6 S, each Mo shares a face with 1 Cr, edges with 6 Mo, and corners with 6 Cr.", "Another structure of this formula, in space group C2/m, lies 8 meV per atom above the crystal.", "It has no gap, as the valence and conduction bands overlap, by at least 0.03 eV.", "Its bands, in r²SCAN, touch or overlap only slightly, and that functional can close a real gap."]}, "run_times": {"relaxation_and_ground_state": ["The learned potential PET-OMat, first guess at the structure, which DFT may not use (28 atoms): 12 s on 4 vCPUs (AMD EPYC).", "r²SCAN single point, 33 runs (spin-polarised): from 14 s (28 atoms, 108 k-points, light settings) to 2.6 min (112 atoms, 36 k-points, light settings) on 16 vCPUs (AMD EPYC), summing to 30 min.", "r²SCAN relaxation, 11 runs (spin-polarised): from 65 s (28 atoms, 50 k-points, 6 steps) to 5.7 min (56 atoms, 54 k-points, 6 steps) on 16 vCPUs (AMD EPYC), summing to 33 min.", "r²SCAN relaxation (56 atoms, 120 k-points, spin-polarised, 2 steps): 51 min on 16 vCPUs (AMD EPYC).", "r²SCAN single point with band energies, 3 runs (56 atoms, 120 k-points, spin-polarised): from 1.9 min (bands at 15 k-points) to 6.1 min (bands at 152 k-points) on 16 vCPUs (AMD EPYC), summing to 11 min.", "Together these used 33 vCPU-hours."]}}